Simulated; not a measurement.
{"formula": "Zr3GaC2", "space_group": "P6_3/mmc", "property": "dilute substitutional solute", "of": {"solute": "Si"}, "method": {"name": "r²SCAN supercell, relaxed in a fixed cell and corrected for its strain", "program": "dft", "known_error": "In pure non-magnetic metals, plain r²SCAN missed 22 measured heats of solution by 0.13 eV on average and up to 0.5, 32 changes of volume by 0.6 Å³ and up to 3.8, with transition metals' the worst, and 18 bindings with a vacancy by 0.07 eV and up to 0.2, and all three heats at saturation were 0.3 to 0.7 eV too high; no compound was checked."}, "notes": ["One atom of Si took the place of one of Ga or C or Zr in a supercell of 108 atoms that repeats every 10.0 Å, and the atoms were relaxed in the fixed cell. Each of four unlike sites was calculated.", "An element's sites are numbered in the order in which the structure lists them."], "caution": "Some of these results are doubtful; see the notes after them.", "values": {"replaces": "Ga", "heat_of_solution_from_its_element_eV": -0.96, "chemical_potential_of_the_replaced_atom_for_that_heat_from_its_element_eV": -0.84, "heat_of_solution_at_saturation_eV": 0.52, "change_of_volume_Å3_per_solute_atom": -2.8}, "structure": {"cell": {"a": 3.345, "c": 19.485}, "sites": [["Zr", "2a", 0, 0, 0], ["Zr", "4f", "1/3", "2/3", 0.1333], ["Ga", "2b", 0, 0, 0.25], ["C", "4f", "1/3", "2/3", 0.5726]], "relaxed_in": "r²SCAN", "starting_structure": "a calculated one, made by putting other elements into a structure from the Materials Project or the Crystallography Open Database and relaxing it with the learned potential PET-OMat"}, "ground_state": {"method": "r²SCAN", "program": "dft", "energy_above_hull_meV_per_atom": 0, "magnetic_order": "none"}, "notes_on_the_results": {"notes": ["Its heat of solution on Ga is −0.96 eV, counted from Si (space group Fd-3m), so dissolving it gives off heat. That is for the growth of the host that favours the solute most, with a chemical potential, counted from the element at 0 K, of −0.84 eV for Ga, in equilibrium with solid ZrGa from the Materials Project, solid Zr₄GaC₃ from OQMD and solid Zr₆GaC₄ from Alexandria. The heat would be 1.17 eV on C, 2.69 eV on Zr2 and 4.92 eV on Zr1, in the growth that favours each. So those differences needn't be site preferences. The Si prefers the site of Ga to that of C by 2.13 eV where the host is grown poorest in Ga or C or Zr. At saturation the heat on Ga is 0.52 eV, with chemical potentials, counted from the elements at 0 K, of −1.17 eV for Si and −0.53 eV for Ga, in equilibrium with solid ZrGa from the Materials Project and solid Zr₂GaSi from Alexandria. That heat depends on how stable solid Zr₂GaSi really is, for which only a predicted structure was used. The higher the heat at saturation, the less dissolves.", "With the Si on Ga, relaxing moves the nearest atoms: 6 Zr by 0.03 Å inwards; 6 Ga by 0.06 Å outwards. The Si stays on the site, and as nearest neighbours has 6 Zr at 2.95 Å and 6 Ga at 3.40 Å. By the cell's stress and the host's bulk modulus, each atom of Si would shrink the crystal by 2.8 Å³, or 18% of a mean atom's volume. This state has no moments, and no run started with one on the solute.", "On C the Si would change the volume by +12.5 Å³, and has 6 Zr at 2.46 to 2.54 Å. On Zr2 it would change the volume by −7.2 Å³, and has 3 C at 1.98 Å. On Zr1 it would change the volume by −2.9 Å³, ends 0.67 Å off the site, and has 3 C at 1.94 Å.", "No site between the atoms was calculated. Each cell was relaxed again after the Si had been pushed 0.3 Å off its place, so that no symmetry could hold it. That lowered the cell's energy by 0.29 eV for the lone Si on Zr1, and the results above are for that form. A lower form may still have been missed. Zero-point motion and the entropy of vibrations are left out."]}, "run_times": {"this_property": ["Choice of a supercell: 2 s on 16 vCPUs (AMD EPYC).", "r²SCAN single point, 3 runs (12 atoms, 972 k-points): 22 to 37 s each on 4 vCPUs (Intel Xeon), summing to 82 s.", "r²SCAN single point, 10 runs (108 atoms): from 56 s (18 k-points, spin-polarised) to 8.9 min (108 k-points) on 16 vCPUs, summing to 26 min.", "r²SCAN relaxation in a fixed cell, 13 runs (108 atoms, 18 k-points): from 34 s (5 steps) to 3.3 min (4 steps) on 16 vCPUs, summing to 22 min.", "Together these used 13 vCPU-hours.", "Its runs, timed or not, include those on the perfect crystal, but not any shared ones behind its elements' energies and its competing phases."]}}